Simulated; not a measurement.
{"formula": "MgF2", "space_group": "P4_2/mnm", "property": "point defect", "of": {"defect": "interstitial Mg"}, "method": {"name": "DD-RSH-CAM supercell at one k-point, with the atoms held where r²SCAN left them after a search in PBEsol, and corrected for its size", "program": "VASP 6.6.1, with our DFT code for the band gap and the permittivities, and pydefect 0.10.1 for the correction", "known_error": "This sort of defect wasn't checked systematically, but donors' levels deeper than 0.1 eV were 0.4 eV from measured ones on average, and anion vacancies' 0.2 eV."}, "notes": ["Charges from +2 to 0 were calculated, in a supercell of 78 atoms whose images lie 9.7 Å apart. There, at one mean-value k-point, away from Γ, VASP relaxed nine defect structures with PBEsol, and then, with r²SCAN, the best at each charge that the defect held. A relaxation stops, often at its first step in the second functional, once it is predicted to gain under 4 meV more in the first or 8 meV in the second, and that gain is counted. One that runs out of steps may have up to 50 meV left. The size correction (after Kumagai and Oba) uses a static permittivity of 4.6 to 5.4 by axis.", "Only the nearest neighbours are listed, so longer bonds may be left out.", "In our tests on seven alkali halides, DD-RSH-CAM's gap was within 0.45 eV of the measured one in five, and 0.8 and 1.3 eV too wide in the two fluorides. So this gap may be too wide, and levels may lie nearer one edge or both than is given.", "The remaining notes are on the crystal's structure and ground state.", "The gap of a halide in r²SCAN is typically 25 to 35% too narrow, by our tests."], "caution": "Some of these results are doubtful; see the notes after them.", "values": {"host_band_gap_eV": 14.24, "stable_charges": [2, 0], "further_charges_may_be_stable": true, "transition_levels": [{"charges": "+2/0", "above_valence_band_eV": 11.47, "below_conduction_band_eV": 2.76}]}, "structure": {"cell": {"a": 4.622, "c": 3.046}, "sites": [["Mg", "2a", 0, 0, 0], ["F", "4f", 0.303, 0.303, 0]], "relaxed_in": "r²SCAN", "starting_structure": "a calculated one from the Materials Project"}, "ground_state": {"method": "r²SCAN", "program": "our DFT code", "energy_above_hull_meV_per_atom": 0, "magnetic_order": "none"}, "notes_on_the_results": {"notes": ["VASP then ran DD-RSH-CAM on three of the defect's structures and on the perfect cell, with the atoms held. Those are the states that were stable in r²SCAN or might become so, and the hybrid hasn't tested any other charge. The valence-band top is the perfect cell's highest level, moved by r²SCAN's step from its k-point to the true top, and the gap of 14.2 eV is DD-RSH-CAM's by our DFT code. DD-RSH-CAM's share of exact exchange falls from 100% at short range to 51% at long range, which is the inverse of the crystal's electronic permittivity, and is half way between at 0.3 Å.", "As the Fermi level rises through the gap, the defect's charge goes from +2 to 0. (+2/0) lies 11.47 eV above the valence-band top and 2.76 eV below the conduction-band bottom. It takes more than one electron at once (negative U), and there the charge +1 lies 0.20 eV higher. No negative state was found to be stable in the gap.", "Counting from the valence-band top, the study from r²SCAN's energies, in HSE06's gap of 9.5 eV, has (+2/0) at 8.06 eV. That puts (+2/0) 1.41 eV below HSE06's conduction-band bottom.", "At a charge of +2, it has 6 F at 1.87 to 1.99 Å. At a charge of 0, it has 4 F at 1.93 to 2.04 Å, and one F atom has moved 1.2 Å away from it.", "No run was made at a negative charge, since the search stops where PBEsol shows no level of the defect's own for more electrons, so such a state isn't ruled out.", "The remaining notes are on the crystal's structure and ground state.", "The crystal's relaxation began in space group Pnnm with 6 atoms in the primitive cell, and ended within 0.03 Å of the higher symmetry of space group P4_2/mnm."]}, "run_times": {"this_property": ["Our DFT code, r²SCAN DFPT permittivity and Born charges with their ground state (6 atoms, 128 k-points, further k-points of its own for the field's response): 8 s on 4 vCPUs (AMD EPYC).", "Our DFT code, RPA@r²SCAN dielectric matrix at one q-point with its ground state (6 atoms, 8 k-points, 584 empty bands, 150 eV screening cutoff): 6 s on 4 vCPUs (AMD EPYC).", "Our DFT code, DD-RSH-CAM single point (6 atoms, 108 k-points): 8 s on 16 vCPUs (AMD EPYC).", "Our DFT code, DD-RSH-CAM's screened stand-in single point with band energies (6 atoms, 108 k-points, bands at 2 k-points): 13 s on 16 vCPUs (AMD EPYC).", "Our DFT code, r²SCAN single point (6 atoms, 128 k-points): 4 s on 4 vCPUs (AMD EPYC).", "Our DFT code, HSE06 single point with band energies (6 atoms, 108 k-points, bands at 2 k-points): 10 s on 16 vCPUs (AMD EPYC).", "Our DFT code, r²SCAN single point with band energies (6 atoms, 490 k-points, bands at 4 k-points): 8 s on 4 vCPUs (AMD EPYC).", "Our DFT code, r²SCAN DFPT Γ-point phonons, permittivity and Born charges with their ground state (6 atoms, 128 k-points, further k-points of its own for the field's response): 13 s on 4 vCPUs (AMD EPYC).", "pydefect, finite-size charge corrections, 10 runs: 2 to 3 s each on 4 vCPUs (AMD EPYC), summing to 24 s.", "Its runs, timed or not, include those on the perfect crystal, and the semilocal search for the defect's structures."]}}